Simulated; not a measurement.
{"formula": "V4MnRu", "space_group": "P4/mmm", "property": "magnetic ground state among collinear orders", "method": {"name": "r²SCAN", "program": "dft", "known_error": "On metals of V to Ni other than oxides and halides in our tests, it told rightly whether a magnet has a net moment or is an antiferromagnet in 82 of 96, made strong magnets' net moments 14% too large on average, and gave moments to 13 of 22 that have no magnetic order. Its competing phases and elements may have used any of our builds. Put on one zero, their energies agreed within 0.13 meV per atom in nine of ten, but about one magnetic run in fifty ended in another state."}, "notes": ["The moments are spins alone, and a site's is that within a sphere whose radius is about 0.4 of its atom's shortest bond.", "A label such as V1 counts that element's sites, in the structure's order.", "Plain r²SCAN's moments in the antiferromagnetic metals that we tested were about right where the measured ones are large, but 1 to 2 μB too high where those are about 2 μB or less. Plain r²SCAN also gives moments, small or large, to many metals that have no magnetic order."], "caution": "Some of these results are doubtful; see the notes after them.", "values": {"magnetic_order": "antiferromagnetic", "kind_of_order_is_decided_in_this_method": true, "net_moment_μB_per_formula_unit": 0.0, "site_moments_μB": {"V1": [0.29, -0.29], "V2": [1.29, -1.29], "Mn": [2.29, -2.29]}, "list_of_orders": [{"order": "the ground state's order (spins opposed in all of the Mn–V2 pairs at 2.55 Å and all of the V2–V2 pairs at 6.06 Å)", "energy_meV_per_magnetic_atom": -15.8}, {"order": "spins opposed in all of the Mn–V2 pairs at 2.55 Å and none of the V2–V2 pairs at 6.06 Å", "energy_meV_per_magnetic_atom": 0}, {"order": "no moments", "energy_meV_per_magnetic_atom": 47}]}, "structure": {"cell": {"a": 2.956, "c": 8.99}, "sites": [["V", "2g", 0, 0, 0.3306], ["V", "2h", 0.5, 0.5, 0.1639], ["Mn", "1a", 0, 0, 0], ["Ru", "1d", 0.5, 0.5, 0.5]], "relaxed_in": "r²SCAN", "starting_structure": "a calculated one from the Open Quantum Materials Database"}, "ground_state": {"method": "r²SCAN", "program": "dft", "energy_above_hull_meV_per_atom": 27}, "notes_on_the_results": {"notes": ["By their coarse meshes of k-points, the list's energies can be several meV off.", "Spins are opposed in all of the Mn–V2 pairs at 2.56 Å and in none of the V2–V2 pairs at 2.95 Å. The spins form alternating (001) layers, 1.5 to 6.0 Å apart.", "This is the lowest state found from 35 collinear starts. The list's distances and energies, per magnetic atom, are from rougher runs with fewer k-points, on the structure relaxed from parallel spins. With the two compared states relaxed and with the full k-points, this state lies 15.8 meV per magnetic atom below the state that parallel spins led to. Some spins of a parallel start turned over by themselves, so there is no relaxed parallel state to compare with. The atoms that count as magnetic here are half of the V and all of the Mn."]}}